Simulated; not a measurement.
{"step": "RhCp(CO)2* → Rh(cyclo[CCHCHCHCH])(CO)2* + H*", "covered_by": "CO*, 9 in the cell, or 5.7 a nm²", "abbreviations": {"Cp": "cyclopentadienyl, C5H5"}, "face": "Rh(111)", "about": "Part of a network of reactions for the thermal atomic layer deposition of Rh on itself. The slab was cut from the crystal at rev-vdW-DF2's lattice (a = 3.811 Å), and is 6.6 Å thick, with its lowest 50% of atoms held. In rev-vdW-DF2's tests of this slab with Cl, CO and an adatom, a finer k-mesh than the energies' moved an energy of adsorption by up to 0.01 eV (0.6%), a wider cell (where the site was the same) by 0.04 eV (2.1%), and more held layers by 0.06 eV (3.0%), where the percentages are of those energies' mean size. The clean slab has no moment in rev-vdW-DF2, but r²SCAN+rVV10 has a magnetic state that is 3 meV an atom lower, which isn't used.", "method": "Plane-wave PAW DFT in our DFT code. rev-vdW-DF2 made the structures and vibrations, from starts that learned potentials proposed, and r²SCAN+rVV10, optB88-vdW and RPBE are single points on those structures. optB88-vdW is close kin to rev-vdW-DF2, so their agreement shows little. RPBE has no dispersion, so it binds large fragments too weakly, to the slab and to each other. A star marks what is adsorbed. Energies are electronic, with no zero-point energy unless they say so. PET-MAD ran with D3 dispersion. The slab is Rh100, with its lowest 50 atoms held, in a cell of 1.57 nm² by 25 Å, with a dipole correction. Its k-mesh is 2×2 shifted for structures and 3×3 for energies, which are extrapolated from a Gaussian smearing of 0.2 eV. Each energy had a search for lower electronic states. rev-vdW-DF2's also tested for a magnet, and the other methods have spin only where it found one. In a bond or a structure the slab's atoms are marked (s) and the layer's (l), and z is from the slab's highest atom under the layer alone. Atoms count as bonded within 1.22 times the sum of their covalent radii plus 0.1 Å, and hollows of different stacking aren't told apart. Wavenumbers are with the slab held still, so by the reduced mass the stretch of a bond to one of its atoms is too low, by up to about half where that atom is much the lighter. The layer is held still too, so the stretch of a heavy atom's bond to one of its light atoms can be several times too low. The layer's copies are spectators, and whatever the equation names is added to them. Every structure has that same count, which stay whole on the slab but are arranged anew, and its energy is taken against the layer alone, as its own search arranged it, which needn't be the lowest way. What is added can squeeze the spectators into the rest of a small cell, which can cost more than on a wide face at this coverage. Only a metal atom that is added, bare or in a complex, may bond to spectators, and not if one of its ligands is their like. Any other bond to one counts as another species, and so as another step. Whether such a layer would form, or last at a process's temperature, isn't tested here. Each reactant and product is at its lowest found, in a cell of its own with the whole layer. But RhCp(CO)2* was sought by landing the free molecule, so a lower form may lie behind a barrier. A path may pass through such a form, and the values still count from the given one.", "the_layer_alone_in_rev-vdW-DF2": {"copies_by_their_bonds": {"C to 3 Rh": 9}}, "search": "The learned potential PET-MAD began 18 scans and 40 guesses with the bonds half made, tried tops in 64 further arrangements of the spectators, and refined the lowest. DFT tried 3 of its lowest paths, and a lower one may exist. Moves between sites, of the spectators too, are taken to be faster than the step.", "known_errors": ["Against 15 barriers of small molecules on Ru, Rh, Ir and NiAl, derived from measurements (three are those of functionals that match molecular beams, one of them RPBE), the mean absolute error was 0.41 eV (46% of the mean size) in rev-vdW-DF2, 0.50 (55%) in r²SCAN+rVV10, 0.35 (39%) in optB88-vdW and 0.16 (18%) in RPBE. On average rev-vdW-DF2 put the 7 from the gas 0.56 eV (77%) too low, the 5 splittings on the surface 0.29 eV (31%) too low and the 3 recombinations 0.28 eV (22%) too high. In rev-vdW-DF2, 29 differences between them of over 0.2 eV (0.87 on average) were 58% off, and 86% had the right sign. So rev-vdW-DF2 missed our pass mark (0.2 eV and 25%, with differences under 50% off and 85% right in sign). RPBE met it. Trends between faces are barely tested. No measured case had a halogen, a precursor or a large ligand, or was on Mo or a silicide.", "In all 26 whole reactions that were checked against tabulated enthalpies (of metal halides, carbonyls and RuO₄), all four methods put the way from the gaseous precursor to the film too far uphill, by a mean 1.6 to 1.9 eV a molecule (47% to 57% of the mean size). Their spread doesn't show this error, and how it's shared among the steps is unknown.", "That check is of clean faces. Among spectators only two values were checked, water's binding among O on Ru and CO's barrier to burning among O on Rh (with 0.44 of a layer, against the measured 0.5), and the mean absolute error was 0.18 eV (20% of the mean size) in rev-vdW-DF2, 0.33 (37%) in r²SCAN+rVV10, 0.18 (21%) in optB88-vdW and 0.27 (30%) in RPBE. These are too few for a pass.", "A lower arrangement may exist. A fragment that is no step's reactant has seldom had such a start.", "Of 161 random states and tops on covered faces, a search twice as long from another seed found one lower by over 0.1 eV for 29 (18%), by 1.12 eV at most, and only a higher one for 25. It found one for 1 of the 2 that had none.", "In 14 random cases with no spin in the narrower cells, VASP's r²SCAN+rVV10 gave the saddles' heights over their two ends within 0.008 eV of this program's on average (1.0% of their mean size), and 0.04 eV at worst."], "outcome": "The top is a saddle that was converged on DFT's forces, with a negative curvature along its mode. DFT relaxations from its two sides gave the structures before and after it. Those could stop at 0.05 eV/Å, so either may be a shelf and no true minimum.", "top_above_the_reactants_eV": {"covered": {"rev-vdW-DF2": 0.8, "r²SCAN+rVV10": 0.72, "optB88-vdW": 1.01, "RPBE": 1.42, "range": "0.70 eV, 71% of their mean size (0.29 eV without RPBE)"}}, "top_above_the_free_molecule_eV": {"covered": {"rev-vdW-DF2": -2.59, "r²SCAN+rVV10": -3.2, "optB88-vdW": -2.46, "RPBE": 0.31, "range": "3.51 eV, 164% of their mean size (0.74 eV without RPBE)", "signs": "differ, but only by RPBE's"}, "clean": {"rev-vdW-DF2": -2.64, "r²SCAN+rVV10": -3.2, "optB88-vdW": -2.43, "RPBE": -0.25}}, "top_above_the_products_eV": {"covered": {"rev-vdW-DF2": 1.27, "r²SCAN+rVV10": 1.47, "optB88-vdW": 1.35, "RPBE": 1.15, "range": "0.32 eV, 24% of their mean size (0.20 eV without RPBE)"}, "clean": {"rev-vdW-DF2": 1.41, "r²SCAN+rVV10": 1.56, "optB88-vdW": 1.41, "RPBE": 1.28}}, "reaction_energy_eV": {"covered": {"rev-vdW-DF2": -0.47, "r²SCAN+rVV10": -0.76, "optB88-vdW": -0.34, "RPBE": 0.27, "range": "1.03 eV, 224% of their mean size (0.42 eV without RPBE)", "signs": "differ, but only by RPBE's"}}, "rise_of_the_top_from_the_clean_face_eV": {"rev-vdW-DF2": 0.05, "r²SCAN+rVV10": 0.0, "optB88-vdW": -0.03, "RPBE": 0.56, "range": "0.59 eV, 369% of their mean size (0.08 eV without RPBE)", "signs": "too near zero to tell"}, "entrance": "PET-MAD pressed the molecule through the layer onto the slab and lifted it off in several ways, and DFT relaxed only the highest point of the lowest one or two, with the height of its centre held and springs that keep its bonds from stretching far, which can raise it. A point whose layer then moved by over 0.8 Å is passed over, so the easiest way in may be lower. It lay 3.7 Å from the slab, and at -0.53 eV against the free molecule in rev-vdW-DF2. So no clear barrier over the gas was seen, but the potential may hide one further in.", "rates": {"about": "By transition-state theory, at kT/h over the highest in free energy of the top and the two sides, with no tunnelling, diffusion or count of equivalent paths. Where two fragments meet, a constant is per site, and is to be multiplied by both coverages. The adsorbate's atoms vibrate harmonically on a rigid slab, with imaginary modes and those under 50 cm⁻¹ raised to that, which understates the entropy of what is loosely bound. They leave out the layer's own vibrations and the entropy of its arrangements.", "°C": [200, 300, 400], "forward": {"rev-vdW-DF2_zero_point_change_to_the_top_eV": -0.24, "rev-vdW-DF2_prefactor_over_the_top_at_300_°C_per_s": "1.5e+12", "log10_rate_constant_per_s": {"rev-vdW-DF2": [6.2, 7.3, 8.1], "r²SCAN+rVV10": [7.0, 8.0, 8.7], "optB88-vdW": [3.9, 5.4, 6.5], "RPBE": [-0.5, 1.8, 3.4], "range": [7.5, 6.2, 5.3], "range_without_RPBE": [3.1, 2.6, 2.2]}}, "backward": {"rev-vdW-DF2_zero_point_change_to_the_top_eV": -0.05, "rev-vdW-DF2_prefactor_over_the_top_at_300_°C_per_s": "4.3e+13", "log10_rate_constant_per_s": {"rev-vdW-DF2": [0.6, 2.9, 4.6], "r²SCAN+rVV10": [-1.7, 1.1, 3.0], "optB88-vdW": [-0.3, 2.2, 4.0], "RPBE": [1.8, 4.0, 5.5], "range": [3.5, 2.9, 2.5], "range_without_RPBE": [2.3, 1.8, 1.6]}}, "from_the_gas": {"about": "Of an ideal gas that is trapped at every collision, and then either leaves or takes this step, on 15 sites a nm². It assumes a free way to where the path begins, which may be a ready hole in the layer, so the real chance may be orders of magnitude lower.", "collisions_per_site_and_s_at_10_Pa": [5400.0, 4900.0, 4500.0], "log10_chance_per_collision_if_the_way_in_is_free": {"rev-vdW-DF2": [0.0, 0.0, 0.0], "r²SCAN+rVV10": [0.0, 0.0, 0.0], "optB88-vdW": [0.0, 0.0, 0.0], "RPBE": [-8.2, -7.8, -7.5], "range": [8.2, 7.8, 7.5], "range_without_RPBE": [0.0, 0.0, 0.0]}}}, "in_rev-vdW-DF2": {"apart": {"RhCp(CO)2*": "Rh to 3 Rh; C to 1 Rh (×2)", "Rh(cyclo[CCHCHCHCH])(CO)2*": "Rh to 2 Rh; C to 1 Rh (×6); C to 3 Rh", "H*": "H to 3 Rh"}, "along_the_path": {"before": {"eV_against_the_top_on_the_structures_mesh": -0.43, "parting_C2–H3_Å": 1.11, "bonded": "Rh to 3 Rh; C to 1 Rh (×3); C to 3 Rh"}, "top": {"eV_against_the_top_on_the_structures_mesh": 0.0, "parting_C2–H3_Å": 1.63, "bonded": "Rh to 3 Rh; C to 2 Rh; H to 1 Rh; C to 1 Rh (×2); C to 3 Rh"}, "after": {"eV_against_the_top_on_the_structures_mesh": -0.55, "parting_C2–H3_Å": 2.79, "bonded": "Rh to 3 Rh; C to 2 Rh; H to 3 Rh; C to 3 Rh; C to 1 Rh"}}, "at_the_top": {"bonds_to_the_slab_Å": {"Rh1–Rh(s)": [2.61, 2.65, 2.72], "C2–Rh(s)": [2.05, 2.26], "H3–Rh(s)": [1.61], "C10–Rh(s)": [2.18], "C12–Rh(s)": [2.03, 2.05, 2.1], "C14–Rh(s)": [2.0]}, "own_bonds_Å": {"Rh1–C4": 2.24, "C2–C4": 1.49, "Rh1–C6": 2.16, "C4–C6": 1.44, "Rh1–C8": 2.25, "C6–C8": 1.43, "C2–C10": 1.48, "C8–C10": 1.47, "Rh1–O13": 2.25, "C12–O13": 1.23, "Rh1–C14": 2.02, "C14–O15": 1.17}, "bader_charge_e": -0.15, "bader_charges_e": {"Rh1": 0.47, "C2": -0.18, "C4": -0.07, "C6": -0.06, "C8": -0.08, "C10": -0.11, "C12": 0.63, "O13": -1.05, "C14": 0.87, "O15": -1.05}, "work_function_eV": {"the_layer_alone": 6.86, "with_it": 6.15}, "wavenumbers_cm-1": "686i 76 81 98 122 151 169 199 209 214 246 261 305 339 359 367 377 397 428 442 458 516 553 701 768 788 796 873 901 950 988 1034 1054 1077 1205 1255 1332 1361 1513 1856 1901 2944 3116 3124 3137", "to_the_nearest_spectators_Å": ["H5–O(l) 2.60", "H9–O(l) 2.84", "H3–C(l) 2.85"], "structure_Å": "Rh1 0.00 0.00 2.06; C2 0.79 2.55 1.61; H3 1.10 4.15 1.62; C4 -0.25 2.15 2.61; H5 -1.24 2.59 2.67; C6 0.38 1.39 3.66; H7 -0.06 1.14 4.62; C8 1.66 1.01 3.18; H9 2.38 0.39 3.72; C10 2.02 1.85 2.03; H11 2.98 2.38 2.11; C12 0.98 -2.35 1.30; O13 0.85 -2.04 2.48; C14 -1.93 -0.61 2.04; O15 -2.70 -0.76 2.90; Rh(s) 1.05 -0.85 -0.18; Rh(s) -0.32 1.54 -0.08; Rh(s) -1.69 -0.77 0.06; Rh(s) 1.04 3.84 0.04; Rh(s) 2.39 1.47 -0.09; Rh(s) 2.38 -3.16 0.07; Rh(s) -0.32 -3.19 -0.04; O(l) -1.55 5.17 2.58; O(l) 4.92 0.05 2.51; C(l) 1.05 6.99 1.38"}}, "notes": ["Some of the clean face's values are from a cell of another width."], "doubts": ["Some of these results are doubtful; see the notes after them."], "notes_on_the_results": {"doubts": ["Rh(cyclo[CCHCHCHCH])(CO)2* has a ligand that touches its Rh only by another atom than the usual C, which is 2.65 Å away.", "Rh(cyclo[CCHCHCHCH])(CO)2* has a ring that lies on the surface, and holds its Rh by only one carbon, so it's well on the way to splitting.", "Rh(cyclo[CCHCHCHCH])(CO)2* on the clean face has a ligand that touches its Rh only by another atom than the usual C, which is 2.71 Å away.", "Rh(cyclo[CCHCHCHCH])(CO)2* on the clean face has a ring that lies on the slab, and holds its Rh by only one carbon, so it's well on the way to splitting."]}, "run_times": ["a search for a fragment's layers with the learned potential PET-MAD (162 atoms): 3,281 s on 16 vCPUs (AMD EPYC).", "anneals by molecular dynamics, and relaxations with a learned potential, and not DFT (118 atoms): 119 s on one shared H100.", "relaxations with a learned potential, and not DFT (118 atoms): 2 s on one shared H100.", "rev-vdW-DF2 relaxation of a slab in our DFT code, 4 runs (118 atoms): 148 to 1,410 s each on 16 vCPUs (AMD EPYC, Intel Xeon).", "rev-vdW-DF2 single point on a slab in our DFT code, with a search for lower electronic states, 3 runs (118 to 133 atoms): 72 to 1,808 s each on 16 vCPUs (AMD EPYC, Intel Xeon).", "a search for a fragment's poses with the learned potential PET-MAD (115 atoms): 945 s on 16 vCPUs (AMD EPYC).", "a search for a step's saddles with the learned potential PET-MAD, 2 runs (115 to 133 atoms): 1,313 to 1,608 s each on 16 vCPUs (AMD EPYC).", "a search for a fragment's poses among spectators with the learned potential PET-MAD (133 atoms): 1,522 s on 16 vCPUs (AMD EPYC).", "rev-vdW-DF2 search for a saddle and its ends in our DFT code, with the learned potential PET-MAD choosing the steps (133 atoms): 4,169 s on 16 vCPUs (Intel Xeon).", "r²SCAN+rVV10 single point on a slab in our DFT code, with a search for lower electronic states, 2 runs (118 to 133 atoms): 504 to 857 s each on 16 vCPUs (AMD EPYC, Intel Xeon).", "optB88-vdW single point on a slab in our DFT code, with a search for lower electronic states, 2 runs (118 to 133 atoms): 162 to 174 s each on 16 vCPUs (AMD EPYC).", "RPBE single point on a slab in our DFT code, with a search for lower electronic states, 2 runs (118 to 133 atoms): 99 to 359 s each on 16 vCPUs (AMD EPYC, Intel Xeon).", "rev-vdW-DF2 force constants of an adsorbate by finite differences in our DFT code, 3 runs (133 atoms): 1,074 to 1,632 s each on 16 vCPUs (AMD EPYC, Intel Xeon)."]}